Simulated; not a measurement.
{"formula": "SbO2", "space_group": "Pna2_1", "property": "relaxed structure and ground state", "method": {"name": "r²SCAN", "program": "ABINIT 10.8.3", "in_general": "The crystal is relaxed with density functional theory in ABINIT, a plane-wave PAW code, using r²SCAN, a meta-GGA functional, with spin. DFT starts from a learned potential's guess (PET-MAD or PET-OMat) where that lies near the starting structure, and from the starting structure too where the guess goes far. A few collinear magnetic orders are tried wherever a moment survives, and the relaxation keeps the starting symmetry unless such an order lowers it. All this is at 0 K, for perfectly ordered crystals, without zero-point energy, spin–orbit coupling, a Hubbard U or long-range dispersion forces. ABINIT's PAW files are the JTH set, which was made with PBE.", "caveats": ["With this program's PAW files, the formation energies of some oxides, nitrides and fluorides lay 0.04 to 0.07 eV per atom from another program's in tests.", "This is the usual orthorhombic Sb₂O₄. An early report has it as cubic."]}, "structure": {"cell": {"a": 5.452, "b": 4.832, "c": 11.839}, "sites": [["Sb", "4a", 0.0226, 0.0378, 0], ["Sb", "4a", 0.1295, 0.501, 0.2485], ["O", "4a", 0.0791, 0.7998, 0.8048], ["O", "4a", 0.1496, 0.666, 0.4063], ["O", "4a", 0.1536, 0.2963, 0.6929], ["O", "4a", 0.1795, 0.3398, 0.0942]], "relaxed_in": "r²SCAN", "starting_structure": "a measured one from the Crystallography Open Database", "before_relaxation": {"space_group": "Pna2_1", "cell": {"a": 5.434, "b": 4.809, "c": 11.779}, "sites": [["Sb", "4a", 0.0225, 0.0358, 0], ["Sb", "4a", 0.1273, 0.5008, 0.2483], ["O", "4a", 0.0822, 0.7979, 0.8052], ["O", "4a", 0.1482, 0.668, 0.4076], ["O", "4a", 0.1512, 0.2946, 0.6912], ["O", "4a", 0.1825, 0.3428, 0.0952]]}}, "values": {"volume_Å3_per_atom": 13.0, "density_g_per_cm3": 6.55, "formation_energy_eV_per_atom": -1.503, "band_gap_eV": 2.65, "least_direct_gap_eV": 2.68, "magnetic_order": "none"}, "measured": ["Measured at an unlisted temperature: a = 5.434 Å, b = 4.809 Å and c = 11.779 Å (Amador et al., Inorganic Chemistry, 1988; COD 9012516). The relaxed volume is 1.3% larger. In the measured cell, the relaxed fractional coordinates put every atom within 0.03 Å of its measured place."], "notes_on_the_results": {"notes": ["Relaxed SbO₂: space group Pna2_1, 24 atoms in the primitive cell, 13.00 Å³ per atom, 6.55 g/cm³", "Neighbours: Sb1 has 5 O (4 at 2.03 to 2.26 and 1 at 2.60 Å) [1 more O at 2.96 Å]. Sb2 has 6 O at 1.94 to 2.03 Å [SbO₆ octahedron, angles 81 to 99°]. O1 has 3 Sb (1 at 1.96, 1 at 1.98 and 1 at 2.60 Å, the nearest two 136° apart). O2 has 3 Sb (1 at 2.03, 1 at 2.04 and 1 at 2.19 Å). O3 has 2 Sb at 1.94 and 1.97 Å (137° apart). O4 has 3 Sb (1 at 2.00, 1 at 2.03 and 1 at 2.26 Å). The shortest Sb–Sb distance is 3.41 Å.", "Formation energy: −1.503 eV per atom, from rhombohedral Sb (space group R-3m) and O₂ molecules.", "Magnetism: no moments survive from a start with parallel spins.", "Band gap (r²SCAN): 2.65 eV, indirect, from Γ to a point near k = (0, 0, 0.33). At their nearest, the two edges' k-points lie 0.18 Å⁻¹ apart. The least direct gap is 2.68 eV, at a point near k = (0, 0, 0.22). Here k is in the reciprocal axes of the conventional cell."]}, "run_times": {"this_calculation": ["ABINIT, r²SCAN single point, 2 runs (24 atoms): 7.2 min (64 k-points) and 7.8 min (18 k-points, spin-polarised, light settings) on 16 vCPUs (AMD EPYC).", "The learned potential PET-OMat, finite-difference Hessian to precondition DFT's relaxation (24 atoms): 10 s on 4 vCPUs (Intel Xeon).", "ABINIT, r²SCAN relaxation (24 atoms, 18 k-points, 4 steps): 14 min on 16 vCPUs (AMD EPYC).", "ABINIT, r²SCAN single point with band energies (24 atoms, 32 k-points, bands at 83 k-points): 11 min on 16 vCPUs (AMD EPYC).", "Together these used 11 vCPU-hours."]}}